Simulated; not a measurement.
{"material": "AlN with Be on 4.17% of the cation sites and Ge on 4.17% of the cation sites, stress-free", "series": ["AlN with 2 Be on cation sites and 2 X on cation sites, in a cell of 48 formula units, stress-free: the element X changes", "AlN with 2 X on cation sites and 2 Ge on cation sites, in a cell of 48 formula units, stress-free: the element X changes", "AlN with n Be on cation sites and n Ge on cation sites, in a cell of 48 formula units, stress-free: the number n changes"], "method": "Plane-wave PAW DFT in our DFT code, with static nuclei, in a neutral periodic cell of 48 formula units, Al44Be2Ge2N48. Structures were searched with the learned potential PET-MAD, which also proposed the steps, and relaxed on r²SCAN+rVV10's forces at the k-point (¼, ¼, ¼). Values in r²SCAN, PBEsol and LDA are each relaxed again in that functional, on its own lattice, and HSE06's are single points on the r²SCAN+rVV10 structures. Energies, gaps and charges are taken on four k-points that include Γ, after a search for lower electronic states, which also tries spin in the main method, and in the others if the gap is narrow. A gap is between the last filled and the first empty level there, a defect's included. The smooth cutoff is centred at 570 eV, or 510 eV in HSE06. The cell's size and c/a are free, and it keeps its hexagonal or cubic shape. The cations are in one fixed quasi-random arrangement. Coordinations are Hoppe's effective ones, with their weighted bond lengths. The layered structure is the wurtzite's own cell, relaxed with each column's mean buckling held at zero, so it needn't be a minimum. Rock salt and zinc blende have a quasi-random arrangement of their own. Two cells' levels are lined up by the mean electrostatic potential at their N atoms. There is no vibrational, surface or interface energy.", "known_errors": ["The checks against measurements give mean differences, for r²SCAN+rVV10 unless another method is named. Our marks were set beforehand. A value's is in brackets, and changes between compositions or stresses have to be within 50% of their size, with 80% going the right way.", "The lattice constant a, against AlScN and GaScN films: 0.8% off on 13 values (mark 1%); the changes are 31% off; 9 of 9 go the right way. This met our marks.", "The ratio c/a, against AlScN, AlBN, GaScN and ZnMgO films: 0.9% off on 20 values (mark 1.5%); the changes are 33% off; 12 of 12 go the right way. This met our marks.", "The HSE06 gap, against AlScN, AlBN, AlYN and ZnMgO films: 12% off on 13 values (mark 10%); the changes are 39% off; 7 of 8 go the right way. This missed our marks.", "The dopant's share past which rock salt is lower than wurtzite, against where it first appears in films: 33% off on 4 values (mark 25%). This missed our marks. It's 49% against 35 to 40% in AlScN, 37% against 58% in ZnMgO, and 19% against 30% in AlCrN.", "Other dopants weren't checked, nor the effects of vacancies or strain.", "VASP's r²SCAN+rVV10 differs by 1% on 7 energies (of 339 meV per formula unit on average).", "In undoped crystals, on 33 energies (of 350 meV per formula unit on average), the differences from the RPA are 3% for r²SCAN+rVV10, 5% for r²SCAN, 9% for PBEsol, 6% for LDA and 4% for HSE06.", "A doped cell's stress-free phases are searched twice, the second time harder. So a lower form may remain.", "Another quasi-random arrangement of the dopants changed 36 energies between phases by 5% on average, and 27 meV per formula unit at most."], "energy_over_the_wurtzite_phase_meV_per_formula_unit": {"layered hexagonal (held flat)": {"r²SCAN+rVV10": 246.4, "r²SCAN": 255.9, "PBEsol": 212.7, "LDA": 211.3, "HSE06": 244.6, "methods_agree_on_the_sign": "yes"}, "rock salt": {"r²SCAN+rVV10": 359.0, "r²SCAN": 399.6, "PBEsol": 266.1, "LDA": 253.9, "HSE06": 351.0, "methods_agree_on_the_sign": "yes"}, "zinc blende": {"r²SCAN+rVV10": 52.2, "r²SCAN": 52.5, "PBEsol": 48.7, "LDA": 49.4, "HSE06": 56.5, "methods_agree_on_the_sign": "yes"}}, "lowest_of_these": {"r²SCAN+rVV10": "wurtzite", "r²SCAN": "wurtzite", "PBEsol": "wurtzite", "LDA": "wurtzite", "HSE06": "wurtzite"}, "changes": {"from": "AlN, stress-free", "the layered hexagonal (held flat) phase's energy over the wurtzite phase's, in meV per formula unit": {"r²SCAN+rVV10": 29.0, "r²SCAN": 28.5, "PBEsol": 28.0, "LDA": 30.1, "HSE06": 28.7, "methods_agree_on_the_sign": "yes"}, "the rock salt phase's energy over the wurtzite phase's, in meV per formula unit": {"r²SCAN+rVV10": 58.1, "r²SCAN": 57.4, "PBEsol": 57.4, "LDA": 59.9, "HSE06": 60.6, "methods_agree_on_the_sign": "yes"}, "the zinc blende phase's energy over the wurtzite phase's, in meV per formula unit": {"r²SCAN+rVV10": 4.3, "r²SCAN": 4.2, "PBEsol": 4.2, "LDA": 4.3, "HSE06": 4.2, "methods_agree_on_the_sign": "yes"}, "the wurtzite phase's gap, in eV": {"r²SCAN+rVV10": -0.42, "r²SCAN": -0.42, "PBEsol": -0.36, "LDA": -0.41, "HSE06": -0.36, "methods_agree_on_the_sign": "yes"}, "the wurtzite phase's last filled and first empty levels, in eV": {"HSE06": [0.23, -0.13]}}, "phases": {"wurtzite": {"search": "PET-MAD relaxed 51 starts, of which 51 kept this phase, and r²SCAN+rVV10 refined 2.", "r²SCAN+rVV10": {"a_A": 3.095, "c_A": 4.963, "c_over_a": 1.604, "mean_u": 0.3812, "least_and_most_buckling_of_a_column_A": [0.57, 0.64], "volume_per_cation_site_A3": 20.58, "by_element": {"Al": {"coordination": 4.0, "bond_A": 1.886, "bader_charge_e": 2.5}, "Be": {"coordination": 4.0, "bond_A": 1.825, "bader_charge_e": 1.73}, "Ge": {"coordination": 4.0, "bond_A": 1.871, "bader_charge_e": 2.07}, "N": {"coordination": 4.0, "bond_A": 1.884, "bader_charge_e": -2.45}}}, "r²SCAN": {"a_A": 3.098, "c_A": 4.969}, "PBEsol": {"a_A": 3.103, "c_A": 4.972}, "LDA": {"a_A": 3.079, "c_A": 4.933}, "gap_eV": {"r²SCAN+rVV10": 4.47, "r²SCAN": 4.48, "PBEsol": 3.75, "LDA": 4.01, "HSE06": 5.27}}, "layered hexagonal (held flat)": {"r²SCAN+rVV10": {"a_A": 3.271, "c_A": 4.168, "c_over_a": 1.274, "mean_u": 0.5, "least_and_most_buckling_of_a_column_A": [0.0, 0.0], "volume_per_cation_site_A3": 19.31, "by_element": {"Al": {"coordination": 4.6, "bond_A": 1.94, "bader_charge_e": 2.53}, "Be": {"coordination": 3.7, "bond_A": 1.848, "bader_charge_e": 1.75}, "Ge": {"coordination": 4.5, "bond_A": 1.909, "bader_charge_e": 2.17}, "N": {"coordination": 4.6, "bond_A": 1.935, "bader_charge_e": -2.48}}}, "r²SCAN": {"a_A": 3.274, "c_A": 4.176}, "PBEsol": {"a_A": 3.283, "c_A": 4.175}, "LDA": {"a_A": 3.258, "c_A": 4.135}, "gap_eV": {"r²SCAN+rVV10": 3.39, "r²SCAN": 3.4, "PBEsol": 2.74, "LDA": 2.86, "HSE06": 4.19}, "last_filled_and_first_empty_levels'_shifts_from_the_wurtzite_phase_eV": {"HSE06": [1.13, 0.05]}}, "rock salt": {"search": "PET-MAD relaxed 67 starts, of which 67 kept this phase, and r²SCAN+rVV10 refined 6.", "r²SCAN+rVV10": {"a_A": 4.035, "volume_per_cation_site_A3": 16.43, "by_element": {"Al": {"coordination": 6.0, "bond_A": 2.016, "bader_charge_e": 2.54}, "Ge": {"coordination": 5.9, "bond_A": 1.999, "bader_charge_e": 2.21}, "Be": {"coordination": 3.4, "bond_A": 1.815, "bader_charge_e": 1.75}, "N": {"coordination": 5.9, "bond_A": 2.009, "bader_charge_e": -2.5}}}, "r²SCAN": {"a_A": 4.04}, "PBEsol": {"a_A": 4.045}, "LDA": {"a_A": 4.011}, "gap_eV": {"r²SCAN+rVV10": 3.72, "r²SCAN": 3.71, "PBEsol": 2.99, "LDA": 3.08, "HSE06": 4.5}, "last_filled_and_first_empty_levels'_shifts_from_the_wurtzite_phase_eV": {"HSE06": [0.75, -0.02]}}, "zinc blende": {"search": "PET-MAD relaxed 51 starts, of which 51 kept this phase, and r²SCAN+rVV10 refined 2.", "r²SCAN+rVV10": {"a_A": 4.354, "volume_per_cation_site_A3": 20.64, "by_element": {"Al": {"coordination": 4.0, "bond_A": 1.887, "bader_charge_e": 2.49}, "Ge": {"coordination": 4.0, "bond_A": 1.872, "bader_charge_e": 2.04}, "Be": {"coordination": 3.9, "bond_A": 1.827, "bader_charge_e": 1.73}, "N": {"coordination": 4.0, "bond_A": 1.885, "bader_charge_e": -2.44}}}, "r²SCAN": {"a_A": 4.36}, "PBEsol": {"a_A": 4.365}, "LDA": {"a_A": 4.331}, "gap_eV": {"r²SCAN+rVV10": 3.31, "r²SCAN": 3.35, "PBEsol": 2.66, "LDA": 2.69, "HSE06": 3.97}, "last_filled_and_first_empty_levels'_shifts_from_the_wurtzite_phase_eV": {"HSE06": [0.19, -1.12]}}}, "r²SCAN+rVV10_structure_of_the_wurtzite_phase": {"cell_A": [[9.284, 0.0, 0.0], [0.0, 10.72, 0.0], [0.0, 0.0, 9.926]], "fractional_positions": {"Al": "0.0010 0.9996 0.9992; 0.1679 0.2489 0.9992; 0.0002 0.1663 0.2495; 0.1676 0.4154 0.2473; 0.0040 0.0000 0.4999; 0.1698 0.2439 0.5007; 0.0001 0.1664 0.7499; 0.1677 0.4147 0.7508; 0.0001 0.4997 0.9994; 0.1668 0.7514 0.9988; 0.0025 0.6662 0.2512; 0.1693 0.9187 0.2545; 0.9990 0.5006 0.5021; 0.1669 0.7545 0.5014; 0.0004 0.6666 0.7502; 0.1700 0.9188 0.7459; 0.3332 0.0006 0.9976; 0.4991 0.2514 0.9950; 0.3342 0.1643 0.2536; 0.4973 0.4146 0.2467; 0.4974 0.2460 0.5049; 0.3359 0.1673 0.7462; 0.3358 0.4984 0.9960; 0.5000 0.7513 0.9961; 0.3312 0.6651 0.2479; 0.4978 0.9208 0.2549; 0.4976 0.7557 0.5022; 0.3347 0.6660 0.7508; 0.4975 0.9196 0.7460; 0.6657 0.0005 0.9991; 0.8331 0.2496 0.9992; 0.6656 0.1672 0.2497; 0.8349 0.4156 0.2504; 0.6626 0.0010 0.5004; 0.8333 0.2491 0.5008; 0.6641 0.1700 0.7495; 0.8301 0.4164 0.7500; 0.6640 0.4986 0.9923; 0.8329 0.7503 0.9966; 0.8328 0.9196 0.2515; 0.6657 0.4971 0.5068; 0.8351 0.7521 0.5020; 0.6645 0.6638 0.7501; 0.8324 0.9178 0.7495", "Be": "0.3332 0.0010 0.5040; 0.5035 0.4130 0.7536", "Ge": "0.3351 0.4982 0.5056; 0.6660 0.6663 0.2510", "N": "0.0003 0.9989 0.1908; 0.1674 0.2493 0.1909; 0.9999 0.1674 0.4399; 0.1692 0.4168 0.4411; 0.9996 0.9998 0.6906; 0.1660 0.2500 0.6903; 0.0001 0.1666 0.9411; 0.1667 0.4167 0.9410; 0.0004 0.5002 0.1915; 0.1671 0.7509 0.1910; 0.0006 0.6671 0.4412; 0.1720 0.9187 0.4432; 0.0002 0.4995 0.6916; 0.1676 0.7489 0.6911; 0.9999 0.6668 0.9416; 0.1668 0.9166 0.9386; 0.3336 0.9995 0.1878; 0.4997 0.2501 0.1887; 0.3344 0.1620 0.4426; 0.4981 0.4169 0.4387; 0.3337 0.0015 0.6856; 0.5003 0.2566 0.6931; 0.3330 0.1665 0.9388; 0.4996 0.4167 0.9357; 0.3334 0.5001 0.1890; 0.5013 0.7497 0.1912; 0.3337 0.6637 0.4406; 0.4954 0.9187 0.4427; 0.3372 0.4978 0.6921; 0.5001 0.7499 0.6907; 0.3334 0.6666 0.9413; 0.5000 0.9167 0.9389; 0.6659 0.9998 0.1908; 0.8330 0.2505 0.1905; 0.6662 0.1682 0.4402; 0.8326 0.4174 0.4408; 0.6666 0.0017 0.6909; 0.8338 0.2501 0.6909; 0.6669 0.1667 0.9408; 0.8336 0.4168 0.9414; 0.6662 0.5016 0.1896; 0.8314 0.7490 0.1913; 0.6655 0.6662 0.4402; 0.8329 0.9173 0.4412; 0.6618 0.4978 0.6937; 0.8320 0.7492 0.6914; 0.6664 0.6670 0.9413; 0.8332 0.9166 0.9412"}}, "run_times": ["one phase's search with PET-MAD, and its r²SCAN+rVV10 relaxations in our DFT code, 6 runs (96 atoms): 135 to 422 s each on 8 vCPUs (AMD EPYC 9755, Intel Xeon).", "one route's r²SCAN+rVV10 relaxations and elastic bands in our DFT code, with starts and steps from PET-MAD (96 atoms): 520 s on 8 vCPUs (AMD EPYC 9755).", "r²SCAN+rVV10 single points in our DFT code, with a search for lower electronic states and Bader charges (96 atoms): 376 s on 8 vCPUs (AMD EPYC 9755).", "the phases, bands and saddle relaxed again in r²SCAN, in our DFT code, with steps from PET-MAD (96 atoms): 292 s on 8 vCPUs (AMD EPYC 9755).", "r²SCAN single points in our DFT code, with a search for lower electronic states (96 atoms): 103 s on 8 vCPUs (AMD EPYC 9755).", "the phases, bands and saddle relaxed again in PBEsol, in our DFT code, with steps from PET-MAD (96 atoms): 867 s on 8 vCPUs (AMD EPYC 9755).", "PBEsol single points in our DFT code, with a search for lower electronic states (96 atoms): 68 s on 8 vCPUs (AMD EPYC 9755).", "the phases, bands and saddle relaxed again in LDA, in our DFT code, with steps from PET-MAD (96 atoms): 343 s on 8 vCPUs (Intel Xeon 6975P-C).", "LDA single points in our DFT code, with a search for lower electronic states (96 atoms): 62 s on 8 vCPUs (AMD EPYC 9755).", "HSE06 single points in our DFT code, with a search for lower electronic states (96 atoms): 34 s on one H100."]}